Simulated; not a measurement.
{"formula": "YRh3Cu2", "space_group": "P6/mmm", "property": "plasma frequency and Fermi velocity", "method": {"name": "r²SCAN", "program": "The DFT code and BoltzTraP2 26.3.1", "known_error": "In our tests on 28 metals, its plasma frequencies missed the measured ones by 13% in the median and were mostly too high, most of all in the magnets Fe and FeSn, at 1.7 and 2.6 times the measured."}, "notes": ["BoltzTraP2 interpolated the bands from 1440 irreducible k-points. The sums over the Fermi surface are at 300 K, without spin–orbit coupling. The plasma frequency is Drude's, unscreened. All electrons are taken to have one mean free path λ, which isn't calculated. Correlations that make electrons heavier are left out.", "These are the figures of the magnetic order that is given, and can change much with that order."], "caution": "The crystal's structure or ground state is in some doubt; see the notes after the results.", "values": {"plasma_frequency_eV": 3.72, "rms_fermi_velocity_1e5_m_per_s": 3.14, "resistivity_times_mean_free_path_1e-16_ohm_m2": 12.3, "lowest_plasma_frequency_eV": 3.62, "highest_plasma_frequency_eV": 3.9, "resistivity_times_mean_free_path_along_best_axis_1e-16_ohm_m2": 10.6, "resistivity_times_mean_free_path_along_worst_axis_1e-16_ohm_m2": 13.4}, "structure": {"cell": {"a": 5.215, "c": 4.032}, "sites": [["Y", "1a", 0, 0, 0], ["Rh", "3g", 0.5, 0, 0.5], ["Cu", "2c", "1/3", "2/3", 0]], "relaxed_in": "r²SCAN", "starting_structure": "a calculated one from the Alexandria database"}, "ground_state": {"method": "r²SCAN", "program": "dft", "energy_above_hull_meV_per_atom": 81, "magnetic_order": "antiferromagnetic", "kind_of_order_is_decided_in_this_method": false}, "notes_on_the_results": {"notes": ["The plasma frequency is 3.62 eV in the ab plane and 3.90 along c, with a root mean square of 3.72. On their own k-mesh, these sums have 0.85 states per eV and atom at the Fermi level.", "The resistivity times λ is 13.4 × 10⁻¹⁶ Ω m² in the ab plane and 10.6 along c, with a harmonic mean of 12.3.", "The remaining notes are on the crystal's structure and ground state.", "The magnetic order is undecided, since the lowest states are too close to rank with confidence. DFT often gives a metal weak moments that the real one lacks, so this one's may not be real."]}, "run_times": {"this_property": ["r²SCAN single point with band energies, 13 runs (12 atoms, 600 k-points, spin-polarised): from 19 s (bands at 252 k-points) to 82 s (bands at 320 k-points) on 16 vCPUs, summing to 10 min.", "BoltzTraP2, band interpolation and Boltzmann transport, 5 runs (12 atoms, 26 bands): from 11 s (48 irreducible k-points) to 47 s (1,440 irreducible k-points) on 4 vCPUs (AMD EPYC), summing to 1.7 min.", "Together these used 2.8 vCPU-hours."]}}